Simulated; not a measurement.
{"formula": "CuInO2", "space_group": "R-3m", "property": "the electronic and static permittivities, Born charges and optical vibrations at Γ", "method": {"name": "the dielectric response, starting from the crystal as relaxed in r²SCAN0", "program": "our DFT code", "run_in": "r²SCAN0", "as_run": ["Our DFT code calculated the response to a field and the vibrations at Γ by perturbation theory in r²SCAN0, for the relaxed crystal."], "by_quantity": ["birefringence: r²SCAN0, of the electrons alone, at long wavelengths; in size", "refractive index: r²SCAN0, of the electrons alone, at long wavelengths"], "in_general": "Perturbation theory gives the electronic permittivity and, except in most magnets, the Born charges. Where it can't take the ground state's functional, another stands in. Harmonic vibrations give the ions' part. Against measurements, r²SCAN's electronic permittivity was typically 5% off (HSE06's 2%), at worst 31% high or 66% low, and the top frequency 3%. Across 120 crystals, r²SCAN's static permittivity was typically 4% off below 20, and 21% above. Our DFT code gives the electrons' response and force constants. A repeat uses VASP. Our own scripts take slopes where runs give only forces or Berry phases, impose symmetry and sum rules, find the modes, and apply Gonze and Lee's formulas."}, "notes": ["Our DFT code calculated the response to a field and the vibrations at Γ by perturbation theory in r²SCAN0, for the relaxed crystal."], "values": {"electronic_permittivity": 4.15, "static_permittivity": 7.3, "refractive_index": 2.038, "birefringence": 0.179, "lowest_optical_vibration_at_Γ_in_cm⁻¹": 129, "highest_vibration_at_Γ_without_the_longitudinal_shift_in_cm⁻¹": 700, "highest_vibration_at_Γ_with_the_longitudinal_shift_in_cm⁻¹": 747}, "structure": {"cell": {"a": 3.283, "c": 17.264}, "sites": [["Cu", "3a", 0, 0, 0], ["In", "3b", 0, 0, 0.5], ["O", "6c", 0, 0, 0.1059]], "relaxed_in": "r²SCAN0", "starting_structure": "a measured one from the Crystallography Open Database"}, "notes_on_the_results": {"notes": ["Electronic permittivity ε∞, with the ions held: 4.39 in the plane of a and b and 3.67 along c, with a mean of 4.15. Well below the gap and above the vibrations, the mean gives a refractive index of 2.038, and the birefringence is 0.179, with the lower index for a field along c.", "Born charges in e, as means over directions: Cu +0.73 (principal values +0.32, +0.32 and +1.53), In +3.26 (principal values +2.73, +3.52 and +3.52), O −1.99.", "Static permittivity, with the ions free and the cell held: 8.05 in the plane of a and b and 5.71 along c, with a mean of 7.27. Of the 3.12 that the ions add to the mean, 2.30 comes from the vibration at 389 cm⁻¹ (kinetic energy 83% O and 15% In) and 0.47 from that at 633 cm⁻¹ (78% O and 21% Cu). The lowest vibration that adds 0.1 or more is at 129 cm⁻¹ (68% Cu and 30% In), and adds 0.14. The polar vibrations' mean frequency, weighted by what each adds and taken over inverse squares, is 339 cm⁻¹.", "Optical vibrations at Γ, without the longitudinal shift, in cm⁻¹: 129* (×2), 283*, 357 (×2), 389* (×2), 633*, 700. Those marked * are infrared-active. The lowest one's kinetic energy is 68% Cu and 30% In, and the highest one's 100% O. With the field that a long polar wave brings, the highest frequency in any direction is 747 cm⁻¹, and that vibration's kinetic energy is 82% O and 15% Cu."]}, "run_times": {"this_calculation": ["Our DFT code, r²SCAN0 DFPT Γ-point phonons with their ground state (4 atoms, 500 k-points): 13 min on 16 vCPUs (Intel Xeon).", "Our DFT code, r²SCAN0 single point (4 atoms, 196 k-points): 15 s on 16 vCPUs (Intel Xeon).", "Our DFT code, r²SCAN0 DFPT permittivity and Born charges with their ground state (4 atoms, 196 k-points): 2.1 min on 16 vCPUs (Intel Xeon).", "Together these used 4.1 vCPU-hours."]}}